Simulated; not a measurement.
{"formula": "SrRhPdGe2", "space_group": "P4/nmm", "property": "plasma frequency and Fermi velocity", "method": {"name": "r²SCAN", "program": "The DFT code and BoltzTraP2 26.3.1", "known_error": "In our tests on 28 metals, its plasma frequencies missed the measured ones by 13% in the median and were mostly too high, most of all in the magnets Fe and FeSn, at 1.7 and 2.6 times the measured."}, "notes": ["BoltzTraP2 interpolated the bands from 252 irreducible k-points. The sums over the Fermi surface are at 300 K, without spin–orbit coupling. The plasma frequency is Drude's, unscreened. All electrons are taken to have one mean free path λ, which isn't calculated. Correlations that make electrons heavier are left out."], "values": {"plasma_frequency_eV": 4.44, "rms_fermi_velocity_1e5_m_per_s": 6.42, "resistivity_times_mean_free_path_1e-16_ohm_m2": 16.7, "lowest_plasma_frequency_eV": 3.22, "highest_plasma_frequency_eV": 4.94, "resistivity_times_mean_free_path_along_best_axis_1e-16_ohm_m2": 13.2, "resistivity_times_mean_free_path_along_worst_axis_1e-16_ohm_m2": 34.8}, "structure": {"origin_choice": 2, "cell": {"a": 4.264, "c": 10.579}, "sites": [["Sr", "2c", 0.25, 0.25, 0.2506], ["Rh", "2a", 0.75, 0.25, 0], ["Pd", "2c", 0.25, 0.25, 0.6335], ["Ge", "2b", 0.75, 0.25, 0.5], ["Ge", "2c", 0.25, 0.25, 0.8811]], "relaxed_in": "r²SCAN", "starting_structure": "a calculated one from the Open Quantum Materials Database"}, "ground_state": {"method": "r²SCAN", "program": "dft", "energy_above_hull_meV_per_atom": 30, "magnetic_order": "none"}, "notes_on_the_results": {"notes": ["The plasma frequency is 4.94 eV in the ab plane and 3.22 along c, with a root mean square of 4.44. On their own k-mesh, these sums have 0.35 states per eV and atom at the Fermi level.", "The resistivity times λ is 13.2 × 10⁻¹⁶ Ω m² in the ab plane and 34.8 along c, with a harmonic mean of 16.7."]}, "run_times": {"this_property": ["r²SCAN single point with band energies (10 atoms, 256 k-points, bands at 50 k-points): 24 s on 4 vCPUs (AMD EPYC).", "r²SCAN single point with band energies, 4 runs (10 atoms, 256 k-points): from 10 s (bands at 115 k-points) to 25 s (bands at 320 k-points) on 16 vCPUs, summing to 69 s.", "BoltzTraP2, band interpolation and Boltzmann transport, 3 runs (10 atoms, 6 bands): from 4 s (50 irreducible k-points) to 6 s (252 irreducible k-points) on 4 vCPUs (Intel Xeon), summing to 15 s.", "Together these used 21 vCPU-minutes."]}}